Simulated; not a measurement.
{"series": "Loss of X from In(NMe2)2X as a radical, in the gas", "what_changes": "the ligand X", "about": "These values are gathered from the members' own records, and the series may have further members that aren't given here. A pair of members is compared in the methods that have both. The methods disagree on it if two put it in opposite orders, each by more than any stated margin, and it's otherwise too close to tell if one is within that margin. Signs are counted likewise. A percentage is null where the mean size is within the margin. Agreement between methods doesn't show that they're right.", "quantities": [{"quantity": "the reaction's enthalpy at 298 K, in kJ/mol", "methods_and_checks": ["Single points, in Gaussian bases, on PBE0-D3(BJ) structures, with shared vibrational and spin–orbit terms. CCSD(T) is in a triple-zeta basis, with MP2's correction to quadruple zeta. A member may never have been made. The check that follows covers only the members that are marked as within it. On 36 measured main-group bond enthalpies (nearly all to H, halogens or alkyls, and none of them to Ga or In), ωB97M-V is off by a mean of 10 kJ/mol (3.1%), and passes the marks that were set beforehand."], "members": [{"member": "InH(NMe2)2 (X = H)", "note": "The DFT code warned of In(NMe2)2 in CCSD(T) (large singles), so that method's value is less sure.", "ωB97M-V": 300.2, "PBE0-D3(BJ)": 274.7, "r²SCAN-D4": 262.9, "ωB97M(2)": 296.9, "CCSD(T)": 293.7}, {"member": "InMe(NMe2)2 (X = Me)", "note": "The DFT code warned of In(NMe2)2 in CCSD(T) (large singles), so that method's value is less sure.", "ωB97M-V": 270.1, "PBE0-D3(BJ)": 247.4, "r²SCAN-D4": 216.8, "ωB97M(2)": 269.4, "CCSD(T)": 261.9}, {"member": "InCl(NMe2)2 (X = Cl)", "note": "In PBE0-D3(BJ), InCl(NMe2)2 keeps 1 stray imaginary mode, of up to 52i cm⁻¹, which pushing the atoms that way didn't remove. The DFT code warned of In(NMe2)2 in CCSD(T) (large singles), so that method's value is less sure.", "ωB97M-V": 399.3, "PBE0-D3(BJ)": 380.8, "r²SCAN-D4": 366.6, "ωB97M(2)": 395.6, "CCSD(T)": 386.2}, {"member": "In(NH2)(NMe2)2 (X = NH2, amido)", "note": "The DFT code warned of In(NMe2)2 in CCSD(T) (large singles), so that method's value is less sure.", "ωB97M-V": 298.2, "PBE0-D3(BJ)": 273.3, "r²SCAN-D4": 249.0, "ωB97M(2)": 299.5, "CCSD(T)": 291.4}, {"member": "In(NMe2)3 (X = NMe2, dimethylamido)", "note": "The DFT code warned of In(NMe2)2 in CCSD(T) (large singles), so that method's value is less sure.", "ωB97M-V": 232.4, "PBE0-D3(BJ)": 206.3, "r²SCAN-D4": 180.1, "ωB97M(2)": 237.4, "CCSD(T)": 234.0}, {"member": "In(NMe2)2(OH) (X = OH, hydroxo)", "note": "The DFT code warned of In(NMe2)2 in CCSD(T) (large singles), so that method's value is less sure.", "ωB97M-V": 362.4, "PBE0-D3(BJ)": 337.0, "r²SCAN-D4": 323.6, "ωB97M(2)": 365.8, "CCSD(T)": 359.5}, {"member": "In(NMe2)2(OiPr) (X = OiPr, isopropoxo)", "note": "The DFT code warned of In(NMe2)2 in CCSD(T) (large singles), so that method's value is less sure.", "ωB97M-V": 309.0, "PBE0-D3(BJ)": 280.3, "r²SCAN-D4": 262.8, "ωB97M(2)": 315.0, "CCSD(T)": 314.2}], "agreement": {"margin": 4.0, "all methods": {"on_each_member's_sign": {"agree": 7, "disagree": 0}, "on_each_pair's_order": {"agree": 19, "disagree": 0, "too_close_to_tell": 2}}, "PBE0-D3(BJ) against ωB97M-V": {"on_each_member's_sign": {"agree": 7, "disagree": 0}, "on_each_pair's_order": {"agree": 20, "disagree": 0, "too_close_to_tell": 1}, "mean_difference": -24.5, "mean_absolute_difference_as_percent_of_the_mean_size": 7.9, "mean_absolute_difference_in_changes_between_members_as_percent_of_their_mean_size": 5.5}, "r²SCAN-D4 against ωB97M-V": {"on_each_member's_sign": {"agree": 7, "disagree": 0}, "on_each_pair's_order": {"agree": 19, "disagree": 0, "too_close_to_tell": 2}, "mean_difference": -44.3, "mean_absolute_difference_as_percent_of_the_mean_size": 14.3, "mean_absolute_difference_in_changes_between_members_as_percent_of_their_mean_size": 14.7}, "ωB97M(2) against ωB97M-V": {"on_each_member's_sign": {"agree": 7, "disagree": 0}, "on_each_pair's_order": {"agree": 20, "disagree": 0, "too_close_to_tell": 1}, "mean_difference": 1.14, "mean_absolute_difference_as_percent_of_the_mean_size": 1.1, "mean_absolute_difference_in_changes_between_members_as_percent_of_their_mean_size": 7.2}, "CCSD(T) against ωB97M-V": {"on_each_member's_sign": {"agree": 7, "disagree": 0}, "on_each_pair's_order": {"agree": 20, "disagree": 0, "too_close_to_tell": 1}, "mean_difference": -4.39, "mean_absolute_difference_as_percent_of_the_mean_size": 2.0, "mean_absolute_difference_in_changes_between_members_as_percent_of_their_mean_size": 11.3}}}, {"quantity": "the length of the bond that breaks, in Å", "methods_and_checks": ["Relaxed in PBE0-D3(BJ), in the DFT code. On 33 measured gas-phase bond lengths, PBE0-D3(BJ) is off by a mean of 0.009 Å (0.5%), and passes the marks that were set beforehand."], "members": [{"member": "InH(NMe2)2 (X = H)", "PBE0-D3(BJ)": 1.708}, {"member": "InMe(NMe2)2 (X = Me)", "PBE0-D3(BJ)": 2.141}, {"member": "InCl(NMe2)2 (X = Cl)", "PBE0-D3(BJ)": 2.338}, {"member": "In(NH2)(NMe2)2 (X = NH2, amido)", "PBE0-D3(BJ)": 2.032}, {"member": "In(NMe2)3 (X = NMe2, dimethylamido)", "PBE0-D3(BJ)": 2.021}, {"member": "In(NMe2)2(OH) (X = OH, hydroxo)", "PBE0-D3(BJ)": 1.994}, {"member": "In(NMe2)2(OiPr) (X = OiPr, isopropoxo)", "PBE0-D3(BJ)": 1.994}]}]}